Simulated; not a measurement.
{"formula": "RbAg2F3", "space_group": "Pmmn", "property": "Bader charges", "method": {"name": "r²SCAN, with Bader's analysis of the density", "program": "our DFT code", "known_error": "In our tests on over 100 crystals, our DFT code's and VASP's mean charges of an element differed by 0.01 e in the median, and by about 0.3 e at most, in perchlorates, where our DFT code's match a calculation with all the electrons."}, "notes": ["A Bader charge is not an oxidation state: in a salt it's usually smaller, and in an alloy it also counts how the atoms share the space.", "Our own script averages the atoms' charges, and gives any maximum of the density on a bond between two like atoms of a non-metal or metalloid to those atoms.", "The remaining notes are on the crystal's structure and ground state.", "r²SCAN puts Cu's and Ag's filled d levels too high, so such a compound's gap is typically 1 to 2 eV too narrow, and can close."], "structure": {"origin_choice": 2, "cell": {"a": 3.467, "b": 12.597, "c": 4.73}, "sites": [["Rb", "2a", 0.25, 0.25, 0.2155], ["Ag", "4e", 0.25, 0.5656, 0.2802], ["F", "2b", 0.25, 0.75, 0.2867], ["F", "4e", 0.25, 0.5718, 0.782]], "relaxed_in": "r²SCAN", "starting_structure": "a calculated one from the Alexandria database"}, "values": {"mean_charges_e": {"Rb": 0.89, "Ag": 0.72, "F": -0.78}, "mean_basin_volumes_Å3": {"Rb": 23.1, "Ag": 19.6, "F": 13.7}}, "ground_state": {"method": "r²SCAN", "program": "our DFT code", "energy_above_hull_meV_per_atom": 33, "magnetic_order": "none"}, "run_times": {"this_property": ["Our DFT code, r²SCAN single point with Bader charges (12 atoms, 216 k-points): 20 s on 4 vCPUs (Intel Xeon)."]}}